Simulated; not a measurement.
{"formula": "YbV2O6", "space_group": "C2/m", "property": "Bader charges", "method": {"name": "r²SCAN+U (U = 1 eV on V), with Bader's analysis of the density", "program": "our DFT code", "known_error": "In our tests on over 100 crystals, our DFT code's and VASP's mean charges of an element differed by 0.01 e in the median, and by about 0.3 e at most, in perchlorates, where our DFT code's match a calculation with all the electrons."}, "notes": ["Sites are numbered by element in the order of the structure's list, and are given only where an element's atoms differ by 0.05 e or more.", "A Bader charge is not an oxidation state: in a salt it's usually smaller, and in an alloy it also counts how the atoms share the space.", "Our own script averages the atoms' charges, and gives any maximum of the density on a bond between two like atoms of a non-metal or metalloid to those atoms.", "Electrons between the atoms, as in an electride, count as an atom's unless the density has a maximum there.", "The values leave out spin–orbit coupling.", "The remaining notes are on the crystal's structure and ground state.", "r²SCAN binds trivalent Yb too weakly, by about 0.6 eV for each Yb atom beyond its usual error, and divalent YbCl₂ by 0.4, in our tests against measurement. It also puts Yb's filled 4f levels too high, which narrows the gap of a compound of divalent Yb or closes it.", "r²SCAN+U can choose the wrong magnetic order, or give one to a crystal that really has none."], "caution": "The crystal's structure or ground state is in some doubt; see the notes after the results.", "values": {"mean_charges_e": {"Yb": 2.1, "V": 2.31, "O": -1.12}, "charges_of_unlike_sites_e": {"O1": -1.08, "O2": -1.14, "O3": -1.15}, "mean_basin_volumes_Å3": {"Yb": 12.9, "V": 6.6, "O": 13.4}}, "structure": {"cell": {"a": 9.407, "b": 3.61, "c": 6.946, "beta": 115.1}, "sites": [["Yb", "2a", 0, 0, 0], ["V", "4i", 0.181, 0, 0.6264], ["O", "4i", 0.0259, 0, 0.6919], ["O", "4i", 0.2962, 0, 0.426], ["O", "4i", 0.3393, 0, 0.8762]], "relaxed_in": "r²SCAN+U (U = 1 eV on V)", "starting_structure": "a calculated one from the Alexandria database"}, "ground_state": {"method": "r²SCAN+U", "program": "our DFT code", "energy_above_hull_meV_per_atom": 60, "magnetic_order": "antiferromagnetic"}, "notes_on_the_results": {"notes": ["The remaining notes are on the crystal's structure and ground state.", "Another structure of this formula, one built by analogy with a form of CaV₂O₆, in space group C2/m too but 18% larger in volume, lies 5 meV per atom below the crystal.", "One structure of this formula that might lie lower, YbV₂O₆ (structure by analogy, space group Pnma, with 36 atoms in its primitive cell), went uncalculated, so the energy above the hull may be too low.", "The crystal comes out as a metal with its U, which suits insulators: a U favours moments, and an order of charges or orbitals that would open a gap can be missed."]}, "run_times": {"this_property": ["Our DFT code, r²SCAN+U single point with Bader charges, with its SCF unconverged (18 atoms, 480 k-points, spin-polarised): 9.6 min on 16 vCPUs (Intel Xeon).", "Our DFT code, r²SCAN+U single point with Bader charges (18 atoms, 480 k-points, spin-polarised): 13 min on 32 vCPUs (Intel Xeon).", "Together these used 9.7 vCPU-hours."]}}